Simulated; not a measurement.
{"formula": "Ti4MnFe", "space_group": "P4/mmm", "property": "relaxed structure and formation energy", "method": {"name": "r²SCAN", "program": "dft", "known_error": "On magnetic metals in our tests, it missed measured formation enthalpies by 0.08 eV per atom and volumes by 2% on average. Its competing phases and elements may have used any of our builds. Put on one zero, their energies agreed within 0.13 meV per atom in nine of ten, but about one magnetic run in fifty ended in another state."}, "notes": ["A learned potential took the relaxation's first steps, and DFT finished it. No distortion of lower symmetry was looked for, except any that an order of spins or orbitals brings, so the crystal may be unstable against one.", "The hull is built from a list of measured and predicted phases of these elements, in the same method. Most of those were relaxed by a learned potential and then loosely by DFT, which in a few left the potential's cell as it was.", "In our tests the cohesive energies of 22 transition metals missed by 0.4 eV per atom on average, and a compound carries its elements' errors in proportion.", "The states at the Fermi level are averaged over about 0.1 eV.", "A label such as Ti1 counts that element's sites, in the structure's order.", "The formation energy is relative to ω-Ti (lower in r²SCAN than its usual form), antiferromagnetic δ-Mn (lower in r²SCAN than its usual form) and ferromagnetic bcc Fe.", "Our list of phases has no other structure of this formula, so none was compared.", "r²SCAN puts the magnetic metals Cr, Fe and Co too low in energy beside many of their compounds, so one that has been made can seem unstable, most of all where that element is among its competing phases. In our tests, the formation energies of CoSb, Co₂P, Zr₂Co, HfCo₂, FeGe, FeSi and Cr₃Si lay about 0.1 to 0.2 eV per atom above measured ones, but those of Pt's alloys with Cr or Fe (CrPt₃, FePt, FePt₃ and Fe₃Pt) lay about as far below.", "r²SCAN can give a metal moments that are too large, or that the real one lacks, and can choose the wrong order."], "values": {"formation_energy_eV_per_atom": -0.078, "energy_above_hull_meV_per_atom": 40, "cohesive_energy_eV_per_atom": 4.52, "band_gap_eV": 0.0, "states_at_fermi_level_per_eV_per_atom": 0.44, "unenhanced_sommerfeld_coefficient_mJ_per_K2_per_mol_of_atoms": 1.04, "density_g_per_cm3": 5.66, "volume_Å3_per_atom": 14.77, "magnetic_order": "ferrimagnetic", "kind_of_order_is_decided_in_this_method": true, "net_moment_μB_per_formula_unit": 2.23, "dimensions_of_bonding": 3, "is_polar": false, "nearest_neighbours_Å": {"Ti–Mn": 2.56, "Ti–Fe": 2.58}, "neighbours": {"Ti1": "4 Fe at 2.58 Å and 9 Ti (1 at 2.85, 4 at 2.92 and 4 at 3.04 Å)", "Ti2": "4 Mn at 2.56 Å and 9 Ti (1 at 2.79, 4 at 2.92 and 4 at 3.04 Å)", "Mn": "8 Ti at 2.56 Å and 4 Mn at 3.04 Å", "Fe": "8 Ti at 2.58 Å [cube]"}, "shortest_distances_of_other_pairs_Å": {"Fe–Fe": 3.04}, "lowest_mixture_of_other_formulas": [{"formula": "Ti6MnFe5", "space_group": "Cmmm", "share_of_atoms": 0.4, "formation_energy_eV_per_atom": -0.215, "structure_is_from": "Alexandria"}, {"formula": "Ti", "share_of_atoms": 0.333}, {"formula": "TiMn", "space_group": "Pm-3m", "share_of_atoms": 0.267, "formation_energy_eV_per_atom": -0.124, "structure_is_by_analogy": true}], "energy_above_that_mixture_meV_per_atom": 40}, "structure": {"cell": {"a": 3.037, "c": 9.611}, "sites": [["Ti", "2g", 0, 0, 0.3519], ["Ti", "2h", 0.5, 0.5, 0.1454], ["Mn", "1a", 0, 0, 0], ["Fe", "1d", 0.5, 0.5, 0.5]], "relaxed_in": "r²SCAN", "before_relaxation": {"source": "a calculated one from the Alexandria database", "space_group": "P4/mmm", "cell": {"a": 3.008, "c": 9.517}, "sites": [["Ti", "2g", 0, 0, 0.3487], ["Ti", "2h", 0.5, 0.5, 0.1496], ["Mn", "1a", 0, 0, 0], ["Fe", "1d", 0.5, 0.5, 0.5]]}}, "run_times": {"relaxation_and_ground_state": ["The learned potential PET-OMat, first guess at the structure, which DFT may not use (6 atoms): 8 s on 4 vCPUs (AMD EPYC).", "r²SCAN single point, 37 runs: from 6 s (6 atoms, 486 k-points, light settings) to 46 s (12 atoms, 243 k-points, spin-polarised, light settings) on 4 vCPUs (AMD EPYC), summing to 15 min.", "r²SCAN single point, 12 runs (12 atoms, 256 k-points, spin-polarised, light settings): 11 to 20 s each on 16 vCPUs (AMD EPYC), summing to 3.4 min.", "r²SCAN relaxation, 7 runs (6 atoms, spin-polarised): from 10 s (432 k-points, 6 steps) to 14 s (972 k-points, 4 steps) on 16 vCPUs (AMD EPYC), summing to 88 s.", "r²SCAN single point (6 atoms, 486 k-points, spin-polarised, light settings): 2.9 min on 4 vCPUs (AMD EPYC).", "r²SCAN single point with band energies (6 atoms, 972 k-points, bands at 234 k-points, spin-polarised): 14 s on 16 vCPUs (AMD EPYC).", "Together these used 2.5 vCPU-hours."]}}